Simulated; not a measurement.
{"kind": "a ferroelectric domain wall's energy and its barrier to moving", "material": "Hf₀.₅Zr₀.₅O₂ (ordered, in planes that alternate along c)", "phase": "the polar orthorhombic phase (Pca2₁), with its long axis a, its polar and spacer layers of oxygen stacked along b, and its polar axis c. Its non-polar parent is taken as the cubic fluorite", "condition": "a bulk crystal strained across its polar axis, by −3% in both directions, with c relaxed, as in a film", "wall": "180° wall on (100), with the tetragonal pattern reversed and the polar layers in register", "domains": "B is A under the operation (a,b,−c) about a cation's site of the cubic fluorite. The tetragonal pattern is the oxygen columns' alternating shift along a.", "route": "As the wall moves, the threefold oxygens pass through the cations' plane, into the next tetrahedron along c.", "method": "Plane-wave PAW DFT at 0 K, with no applied field and no zero-point energy, in our DFT code, whose builds are named with the runs below. The main method is r²SCAN+rVV10, on whose forces the structures were relaxed. The periodic cell has 120 sites and two walls, and is 51 Å long. Its first two vectors are the single domain's, and its third was free, under that domain's own stress, so that the energies are enthalpies. The two domains were joined at a plane and relaxed, from 1 start. The learned potential PET-MAD then relaxed 15 shaken or shifted copies of one wall, and DFT tried 1 of the other forms that it found. The step is a climbing elastic band of 7 images, on which one wall moves by 2.55 Å to its next like place, everywhere at once. PET-MAD relaxed 4 starting paths, and DFT 1 of them, with steps that the potential proposed. For those starts and steps, a rough term for long-range electric fields was added to the potential. All that was done again in r²SCAN and PBEsol, each from its own relaxed crystal. The values in LDA and HSE06 are single points on the main method's structures, stretched to each one's own lattice, which tend to agree better than separate relaxations would. Our DFT code's energies are on a 4×4×1 k-mesh through Γ, where the relaxations had it shifted, at a cutoff of 540 eV (510 in HSE06). Its search for lower electronic states was on for each of those points, which were closed shells, without spin. A real wall moves far more easily, by small nuclei and with the help of heat.", "numerical_checks": "In a few early wurtzites and PbTiO₃, VASP's wall energies and barriers on the same structures lay within 3% of these. In 19 walls a search three times as wide changed no energy by over 0.1%, and lowered no barrier by over 3.4 mJ/m² (7%). In short cells of 17 wurtzites and PbTiO₃ the RPA's wall energies lay 3 to 14% over r²SCAN's, and its barriers within 9%. In AgI, CuI and CuBr its energies were 25 to 290% higher, and its barriers up to 41%. In nine fluorites its energies lay within 3%, but for the Pbca wall's, which were about 10 mJ/m² (35 to 71%) lower, and its barriers were up to 54% higher. In longer cells GaN's values moved by under 1%, and the energy and barrier of PbTiO₃'s 90° wall by 1.5 and 11%.", "series": ["The 180° wall on (100), with the tetragonal pattern reversed and the polar layers in register, moving so that the threefold oxygens pass through the cations' plane, into the next tetrahedron along c, in bulk Hf₀.₅Zr₀.₅O₂ (ordered, in planes that alternate along c) that is strained across its polar axis, changing the biaxial strain"], "lab_check": "No measured wall energy, barrier or binding energy was found for HfO₂ or ZrO₂, so these values are unchecked. Of the first twelve 180° walls calculated in Hf₀.₅Zr₀.₅O₂, the main method's lowest is the one that is locally Pbca, which is the one that has been imaged (PMC8814215). That is a weak test, since earlier calculations agree. A preprint's line scans find more La at two of HfO₂'s walls than in the domains (arXiv:2603.15041), and our mark, set beforehand, was that La paired with a vacancy binds by over 0.05 eV at more than half of the walls. It does so at four of the six that were calculated, one of them by only 0.07 eV, and the other two give no binding, since the vacancy hops. That too is weak, as it tests only a sign, and our rule for telling a hop was settled after those runs.", "wall_energy_mJ_per_m2": {"r²SCAN+rVV10": 103.4, "r²SCAN": 122.8, "PBEsol": 105.0, "LDA": 103.0, "HSE06": 145.4}, "barrier_to_one_step_mJ_per_m2": {"r²SCAN+rVV10": 59.3, "r²SCAN": 53.7, "PBEsol": 61.9, "LDA": 76.2, "HSE06": 55.9}, "agreement": "The methods agree on the sign of the wall's energy, and span 29% of the largest value. The methods agree on the sign of the barrier, and span 30% of the largest value.", "frame": "The wall lies in the xy plane, with the domain A above it and B below, and a step moves it upwards, so that B grows. From the non-polar parent, A's cations are shifted against its anions towards +x, and B's towards −x, and at a 90° wall both towards +z as well. A row is a line of atoms along x.", "in_r²SCAN+rVV10": {"single_domain": {"lattice_Å": {"a": 5.093, "b": 4.888, "c": 5.169}, "tensile_stress_GPa": {"a": -16.6, "b": -15.1, "c": 0.0}, "change_of_polarisation_as_the_wall_passes_by_Berry_phases_µC_per_cm2": 130.0}, "expansion_across_the_wall_pm": -6, "offset_of_A's_cation_lattice_from_B's_along_x_and_y_pm": [-15, -1], "rows_across_the_wall": {"columns": "element, height above the wall (Å), shift along x (Å) from the middle of its four cations in the cubic parent", "rows": ["O -7.7 0.626", "O -7.7 -0.002", "O -5.1 0.632", "O -5.1 -0.005", "O -2.6 0.659", "O -2.6 -0.022", "O 0.0 1.277", "O 0.0 0.000", "O 2.5 -0.666", "O 2.5 0.022", "O 5.1 -0.633", "O 5.1 0.005", "O 7.6 -0.626", "O 7.6 0.002"]}, "bonds_and_charges": {"about": "An ion's neighbours are the counter-ions within 1.27 times the mean of its three shortest bonds.", "in_a_domain": {"Hf": {"ions_by_number_of_neighbours": {"7": 2}, "shortest_mean_longest_bond_Å": [2.003, 2.118, 2.188], "least_and_most_Bader_charge": [2.72, 2.72]}, "Zr": {"ions_by_number_of_neighbours": {"7": 2}, "shortest_mean_longest_bond_Å": [2.004, 2.134, 2.207], "least_and_most_Bader_charge": [2.68, 2.68]}, "O": {"least_and_most_Bader_charge": [-1.36, -1.34]}}, "within_2.9_Å_of_the_wall": {"O": {"least_and_most_Bader_charge": [-1.36, -1.32]}, "Hf": {"ions_by_number_of_neighbours": {"7": 2}, "shortest_mean_longest_bond_Å": [1.988, 2.127, 2.302], "least_and_most_Bader_charge": [2.71, 2.71]}, "Zr": {"ions_by_number_of_neighbours": {"7": 2}, "shortest_mean_longest_bond_Å": [1.995, 2.144, 2.344], "least_and_most_Bader_charge": [2.67, 2.68]}}, "the_same_at_the_top_of_the_step": {"O": {"least_and_most_Bader_charge": [-1.36, -1.32]}, "Hf": {"ions_by_number_of_neighbours": {"6": 1, "7": 1}, "shortest_mean_longest_bond_Å": [1.989, 2.107, 2.25], "least_and_most_Bader_charge": [2.71, 2.72]}, "Zr": {"ions_by_number_of_neighbours": {"7": 2}, "shortest_mean_longest_bond_Å": [1.977, 2.146, 2.367], "least_and_most_Bader_charge": [2.67, 2.68]}}}, "step": {"wall's_area_in_the_cell_Å2": 25.3, "images'_energies_meV": [0, 17, 62, 82, 93, 85, 57, 14, 0], "share_of_the_step's_dipole_by_formal_charges": [0.0, 0.1, 0.24, 0.42, 0.64, 0.72, 0.81, 0.93, 1.0], "furthest_move": "O, by 0.81 Å", "order": "The cell's 2 moving rows go partly out of step."}}, "in_r²SCAN": {"lattice_Å": {"a": 5.108, "b": 4.899, "c": 5.181}, "tensile_stress_GPa": {"a": -16.1, "b": -15.0, "c": 0.0}, "change_of_polarisation_as_the_wall_passes_by_Berry_phases_µC_per_cm2": 131.4}, "in_PBEsol": {"lattice_Å": {"a": 5.085, "b": 4.883, "c": 5.165}, "tensile_stress_GPa": {"a": -15.9, "b": -14.5, "c": 0.0}, "change_of_polarisation_as_the_wall_passes_by_Berry_phases_µC_per_cm2": 130.2}, "band_edges": {"about": "On the k-mesh, with the potentials lined up in the middles of the domains.", "r²SCAN+rVV10": {"gap_of_a_single_domain_eV": 4.483, "gap_of_the_cell_with_walls_eV": 4.344, "shifts_of_its_valence_and_conduction_edges_eV": [0.07, -0.06]}, "HSE06": {"gap_of_a_single_domain_eV": 5.611, "gap_of_the_cell_with_walls_eV": 5.48, "shifts_of_its_valence_and_conduction_edges_eV": [0.06, -0.07]}}, "structure_in_r²SCAN+rVV10": {"about": "The atoms within 5.5 Å of the plane where the domains were joined, in Å.", "cell": [[5.169, 0.0, 0.0], [0.0, 4.888, 0.0], [0.0, -0.029, 50.824]], "atoms": ["Hf 0.059 -0.100 -4.898", "Zr 2.641 2.544 -5.232", "O 1.328 3.429 -3.781", "O 3.935 3.463 -3.853", "O -0.528 0.808 -3.090", "O 1.985 0.806 -4.469", "Hf 0.103 2.558 -2.379", "Zr 2.643 -0.089 -2.691", "O 1.253 4.094 -1.269", "O 3.854 3.721 -1.278", "O 0.256 1.726 -0.532", "O 2.235 1.755 -2.048", "Hf -0.125 -0.102 0.151", "Zr 2.423 2.538 -0.161", "O 1.181 3.417 1.233", "O 3.778 3.448 1.306", "O 0.531 0.813 1.890", "O 3.053 0.763 0.500", "Hf -0.108 2.538 2.691", "Zr 2.471 -0.107 2.356", "O 1.188 3.885 3.756", "O 3.785 3.886 3.845", "O 0.555 1.591 4.414", "O 3.141 1.618 3.112", "Hf -0.094 -0.115 5.239", "Zr 2.487 2.528 4.900"]}, "run_times": ["r²SCAN+rVV10 relaxation of the unit cell in our DFT code, with starts or steps proposed by the learned potential PET-MAD, and its Berry phases, 2 runs (12 atoms): 55 to 87 s each on 8 vCPUs (AMD EPYC).", "r²SCAN+rVV10 relaxations and elastic bands of a clean wall in our DFT code, with starts or steps proposed by the learned potential PET-MAD and a rough term for long-range fields (120 atoms): 2,685 s on 16 vCPUs (Intel Xeon).", "r²SCAN+rVV10 single points in our DFT code, with a search for lower electronic states (120 atoms): 1,141 s on 16 vCPUs (AMD EPYC).", "LDA relaxation of the unit cell in our DFT code, with starts or steps proposed by the learned potential PET-MAD, and its Berry phases, 2 runs (12 atoms): 55 to 130 s each on 8 vCPUs (AMD EPYC).", "LDA single points in our DFT code, with a search for lower electronic states (120 atoms): 159 s on 16 vCPUs (AMD EPYC).", "HSE06 relaxation of the unit cell in our DFT code, with starts or steps proposed by the learned potential PET-MAD, 2 runs (12 atoms): 60 to 137 s each on 8 vCPUs (AMD EPYC).", "HSE06 single points in our DFT code, with a search for lower electronic states (120 atoms): 111 s on one H200.", "r²SCAN relaxation of the unit cell in our DFT code, with starts or steps proposed by the learned potential PET-MAD, and its Berry phases, 2 runs (12 atoms): 61 to 90 s each on 8 vCPUs (AMD EPYC).", "r²SCAN relaxations and elastic bands of a clean wall in our DFT code, with starts or steps proposed by the learned potential PET-MAD and a rough term for long-range fields (120 atoms): 3,031 s on 16 vCPUs (AMD EPYC).", "r²SCAN single points in our DFT code, with a search for lower electronic states (120 atoms): 1,206 s on 16 vCPUs (AMD EPYC).", "PBEsol relaxation of the unit cell in our DFT code, with starts or steps proposed by the learned potential PET-MAD, and its Berry phases, 2 runs (12 atoms): 62 to 88 s each on 8 vCPUs (AMD EPYC).", "PBEsol relaxations and elastic bands of a clean wall in our DFT code, with starts or steps proposed by the learned potential PET-MAD and a rough term for long-range fields (120 atoms): 2,313 s on 16 vCPUs (AMD EPYC).", "PBEsol single points in our DFT code, with a search for lower electronic states (120 atoms): 206 s on 16 vCPUs (Intel Xeon)."]}